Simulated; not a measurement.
{"material": "amorphous SiO₂/largely crystalline HfO₂ with an oxide layer of Ge", "family": "dipole layers between amorphous silica and largely crystalline hafnia", "design": {"dopant": "Ge", "codopant": null, "share": 50}, "added_cations_1e14_per_cm2": {"Ge": 7.26}, "method": "Learned potentials made this structure. NEP89 quenched the two films, and PET-MAD relaxed them, and then, with every mass set to 25 u, melted the middle of the stack at 5000 K, held it at 3200 K for 4.5 ps, cooled it to 1400 K in 9 ps and then to 100 K, and relaxed it. r²SCAN at 500 eV (PAW, Γ point, dipole correction) then relaxed it for up to 12 steps, towards 0.12 eV/Å. Atoms tagged 0 stayed where the potentials put them, and those tagged 2 moved as one body. The undoped stacks' and crystalline oxides' values were calculated beforehand in the DFT code, with the same PAW files. A threshold shift is the vacuum step of a blank, which is the same stack with a layer of HfO₂, less this stack's.", "check_against_measurements": "This method missed its check: for six elements, differences between mean shifts were 0.32 V off, where 0.25 was allowed and predicting no change gives 0.44. That supports a large change's direction, and not its size. The other quantities are unchecked. No measured shift was compared for Ge.", "limits": "There is no silicon channel, gate metal or fixed charge, and the layer was put at the interface by hand. The potentials have no explicit long-range electrostatics. PET-MAD's energies favour large dipoles more than r²SCAN's do, so it probably exaggerates differences between layers. The slab's free faces can set its gap. The melt's height is fixed by an assumed volume for each oxide, which the added thickness mostly repeats.", "note": "This is one small glass. Its step scatters from glass to glass by 0.6 to 1.2 V, depending on the layer, so only the mean of many is a prediction. A state's shares are as the DFT code divides it among the atoms, and another division would give other shares.", "zero_of_the_shifts": "The blank only adds HfO₂ to HfO₂, which should shift nothing, yet its vacuum step lies 0.26 ± 0.05 V from that of the stack with no layer, for an unknown cause. So the zero of these shifts is unsure by about that much, and those from the blank were mostly more negative than the measured ones.", "threshold_shift_of_all_cells_V": {"mean": 0.011, "standard_error": 0.078, "cells": 122, "mean_from_the_stack_with_no_layer": 0.277}, "r2SCAN": {"vacuum_step_hafnia_less_silica_eV": -2.307, "slab_gap_eV": 3.565, "highest_filled_state_shares": {"Si": 0.01, "O": 0.96, "Hf": 0.03, "Ge": 0.01}, "lowest_empty_state_shares": {"Si": 0.0, "O": 0.4, "Hf": 0.6, "Ge": 0.0}, "threshold_shift_V": 0.681, "largest_force_left_eV_per_angstrom": 0.084, "dopants": {"Ge": {"effective_coordination_number": 4.17, "oxygen_bond_angstrom": 1.778, "share_of_its_oxygens_on_Si": 0.24, "share_of_its_oxygens_on_Hf": 0.66}}, "Si_O_Si_bridges": 41, "oxygens_on_one_Si": 14, "O_O_bonds": 0}, "structure_from_the_learned_potentials": {"cell_angstrom": [10.5, 10.5, 29.0], "elements": "Si Si O O Si O O Si O Si Si Si O O O O Si Si O O O O Si O O O O O Si O Si O O O O O Si O Si O Si O O O O O O O O O Si O Si Si Si Si O Si O O O O O Si Si O O O O O O Si O O O O O O Hf O O O O O Hf O O Hf O Hf O O Hf O O O Hf Hf O Hf Hf O O Hf O O O O Hf Hf O Hf Hf Hf O O O O Hf O O O O O O O Hf O Hf Hf O O Hf O O O O Hf Hf Hf O Hf O O Ge O Ge O O Ge O O O Ge O Ge O O O O O O Ge O O Ge Ge O", "tags": "100111101110010111010010101001011010100111000111111010001110000100111010112212212112222221111121121222211212222121211112221111112122212121211122111111111111111111111111", "positions_angstrom": [[7.277, 2.957, 11.759], [10.06, 7.42, 6.274], [2.42, 7.739, 7.412], [3.852, 7.635, 9.518], [1.936, 2.016, 11.962], [0.546, 3.407, 9.386], [6.174, 6.213, 9.468], [6.4, 3.985, 6.82], [7.596, 8.559, 12.504], [2.043, 7.765, 17.143], [9.865, 3.0, 13.543], [7.18, 6.887, 5.968], [9.618, 8.591, 7.326], [6.983, 6.602, 17.296], [2.889, 2.609, 8.336], [0.783, 9.417, 9.808], [0.988, 4.356, 10.614], [7.405, 5.145, 9.411], [6.654, 5.325, 5.878], [10.095, 4.764, 11.41], [2.307, 5.9, 5.616], [6.117, 7.909, 5.237], [4.652, 6.289, 10.051], [0.992, 3.598, 6.81], [2.145, 3.572, 11.432], [8.722, 7.001, 5.408], [1.086, 5.903, 10.031], [6.251, 1.048, 8.384], [8.091, 9.01, 7.69], [4.174, 4.712, 9.826], [3.432, 8.661, 8.262], [1.946, 1.058, 10.624], [4.492, 5.643, 17.875], [0.709, 1.144, 8.258], [7.327, 4.189, 10.713], [4.889, 4.062, 7.39], [10.015, 6.16, 10.511], [2.571, 5.163, 8.091], [4.986, 8.916, 5.862], [2.0, 8.348, 11.916], [1.583, 0.206, 9.267], [10.35, 9.756, 12.4], [0.806, 8.001, 5.37], [0.138, 6.085, 7.035], [6.625, 2.439, 6.239], [8.59, 2.677, 12.634], [7.152, 1.63, 10.776], [6.187, 3.404, 12.938], [3.079, 1.421, 12.952], [8.785, 6.0, 9.488], [4.716, 6.936, 13.113], [2.778, 10.134, 8.255], [0.577, 8.825, 11.301], [1.266, 2.675, 8.145], [3.678, 4.028, 8.456], [6.469, 0.862, 6.759], [3.284, 6.833, 13.874], [6.247, 9.431, 12.371], [5.859, 6.124, 13.942], [7.447, 4.266, 8.019], [7.717, 10.283, 6.703], [4.834, 8.659, 7.468], [3.55, 8.438, 5.175], [6.825, 0.354, 9.785], [1.484, 5.181, 6.865], [7.299, 7.582, 7.453], [1.874, 1.542, 15.536], [7.877, 9.71, 9.181], [0.569, 2.181, 12.813], [5.354, 0.035, 5.834], [4.643, 6.324, 11.645], [2.321, 7.546, 5.797], [5.743, 9.782, 18.13], [8.994, 10.044, 14.898], [3.636, 4.337, 23.774], [6.081, 7.831, 23.821], [7.83, 2.551, 18.924], [6.401, 6.08, 22.009], [7.518, 0.832, 22.289], [10.011, 8.102, 19.883], [3.68, 6.076, 21.813], [9.605, 3.66, 17.661], [8.501, 9.101, 17.852], [8.935, 9.579, 21.812], [7.518, 4.331, 22.295], [8.889, 7.832, 23.77], [3.635, 0.832, 23.764], [2.269, 7.829, 22.291], [6.076, 0.827, 23.814], [0.005, 5.889, 15.334], [1.329, 7.364, 15.777], [8.894, 7.358, 15.327], [9.796, 2.469, 19.418], [4.617, 4.053, 15.267], [8.882, 0.834, 23.766], [3.582, 8.044, 16.773], [7.757, 4.41, 17.646], [10.183, 6.079, 23.398], [1.449, 9.13, 17.802], [2.27, 4.331, 22.295], [4.934, 9.577, 23.393], [6.4, 2.582, 22.007], [1.155, 9.58, 22.011], [6.404, 1.344, 18.303], [3.231, 3.033, 17.589], [6.08, 4.326, 23.825], [9.691, 2.305, 15.051], [8.928, 2.585, 21.813], [4.932, 6.078, 23.401], [2.266, 0.831, 22.294], [3.679, 2.587, 21.815], [3.322, 6.237, 19.529], [7.521, 7.829, 22.295], [3.062, 2.41, 19.533], [1.15, 6.079, 22.004], [9.536, 6.243, 17.571], [2.821, 4.345, 20.137], [1.883, 6.528, 18.213], [9.219, 8.625, 13.587], [8.887, 4.337, 23.771], [3.682, 9.577, 21.809], [1.149, 2.58, 22.004], [2.294, 9.522, 14.451], [7.301, 8.243, 20.19], [10.428, 4.247, 20.179], [1.184, 2.309, 18.71], [1.109, 9.506, 19.664], [9.867, 1.166, 17.315], [10.182, 9.579, 23.4], [0.882, 2.723, 16.717], [0.831, 7.827, 23.821], [0.825, 0.831, 23.822], [4.931, 2.58, 23.4], [7.889, 5.18, 19.543], [0.83, 4.327, 23.821], [9.925, 0.244, 19.76], [3.638, 7.83, 23.763], [9.659, 5.957, 19.735], [10.18, 2.58, 23.398], [5.395, 7.893, 17.35], [5.913, 3.309, 17.681], [5.432, 9.521, 20.083], [6.405, 9.578, 22.001], [8.928, 6.082, 21.812], [6.018, 10.427, 15.144], [2.282, 7.92, 20.278], [8.647, 9.391, 19.711], [5.938, 9.951, 10.849], [4.784, 7.756, 19.416], [2.925, 0.642, 14.534], [6.377, 0.18, 13.449], [9.948, 7.624, 11.158], [4.461, 0.661, 15.431], [8.454, 7.564, 17.011], [0.334, 7.242, 13.654], [8.949, 0.921, 15.898], [4.807, 1.235, 19.512], [10.042, 4.536, 13.964], [6.218, 8.811, 15.718], [2.272, 0.629, 20.23], [7.269, 0.276, 19.988], [7.116, 0.997, 16.22], [1.982, 7.984, 13.678], [5.029, 8.526, 12.945], [1.189, 4.535, 16.107], [4.466, 4.104, 16.996], [6.13, 4.437, 14.393], [7.405, 4.353, 15.597]]}, "structure_after_r2SCAN": {"cell_angstrom": [10.5, 10.5, 29.0], "elements": "Si Si O O Si O O Si O Si Si Si O O O O Si Si O O O O Si O O O O O Si O Si O O O O O Si O Si O Si O O O O O O O O O Si O Si Si Si Si O Si O O O O O Si Si O O O O O O Si O O O O O O Hf O O O O O Hf O O Hf O Hf O O Hf O O O Hf Hf O Hf Hf O O Hf O O O O Hf Hf O Hf Hf Hf O O O O Hf O O O O O O O Hf O Hf Hf O O Hf O O O O Hf Hf Hf O Hf O O Ge O Ge O O Ge O O O Ge O Ge O O O O O O Ge O O Ge Ge O", "tags": "100111101110010111010010101001011010100111000111111010001110000100111010112212212112222221111121121222211212222121211112221111112122212121211122111111111111111111111111", "positions_angstrom": [[7.205, 2.911, 11.686], [10.06, 7.42, 6.274], [2.42, 7.739, 7.412], [3.845, 7.63, 9.514], [1.919, 1.999, 11.924], [0.543, 3.395, 9.39], [6.158, 6.202, 9.427], [6.4, 3.985, 6.82], [7.489, 8.458, 12.354], [1.953, 7.676, 16.963], [9.786, 2.886, 13.448], [7.18, 6.887, 5.968], [9.618, 8.591, 7.326], [6.862, 6.441, 17.12], [2.889, 2.609, 8.336], [0.747, 9.431, 9.775], [0.966, 4.349, 10.617], [7.39, 5.141, 9.395], [6.654, 5.325, 5.878], [10.058, 4.753, 11.381], [2.307, 5.9, 5.616], [6.117, 7.909, 5.237], [4.644, 6.279, 10.023], [0.992, 3.598, 6.81], [2.124, 3.571, 11.442], [8.722, 7.001, 5.408], [1.076, 5.894, 10.03], [6.251, 1.048, 8.384], [8.091, 9.01, 7.69], [4.164, 4.697, 9.829], [3.432, 8.661, 8.262], [1.965, 1.053, 10.589], [4.363, 5.506, 17.697], [0.709, 1.144, 8.258], [7.304, 4.164, 10.677], [4.889, 4.062, 7.39], [9.999, 6.142, 10.477], [2.571, 5.163, 8.091], [4.986, 8.916, 5.862], [1.946, 8.304, 11.855], [1.579, 0.202, 9.248], [10.3, 9.705, 12.367], [0.806, 8.001, 5.37], [0.138, 6.085, 7.035], [6.625, 2.439, 6.239], [8.504, 2.589, 12.56], [7.083, 1.578, 10.743], [6.083, 3.348, 12.823], [3.042, 1.384, 12.92], [8.771, 5.987, 9.46], [4.648, 6.902, 13.077], [2.778, 10.134, 8.255], [0.539, 8.811, 11.248], [1.266, 2.675, 8.145], [3.678, 4.028, 8.456], [6.469, 0.862, 6.759], [3.198, 6.749, 13.786], [6.157, 9.36, 12.269], [5.771, 6.083, 13.932], [7.447, 4.266, 8.019], [7.717, 10.283, 6.703], [4.834, 8.659, 7.468], [3.55, 8.438, 5.175], [6.784, 0.312, 9.756], [1.484, 5.181, 6.865], [7.299, 7.582, 7.453], [1.802, 1.41, 15.45], [7.868, 9.694, 9.182], [0.51, 2.12, 12.709], [5.354, 0.035, 5.834], [4.672, 6.297, 11.612], [2.321, 7.546, 5.797], [5.609, 9.645, 17.941], [8.868, 9.889, 14.765], [3.471, 4.187, 23.566], [5.917, 7.681, 23.614], [7.701, 2.385, 18.705], [6.236, 5.93, 21.802], [7.353, 0.682, 22.082], [9.856, 7.957, 19.693], [3.516, 5.926, 21.606], [9.483, 3.543, 17.488], [8.364, 8.957, 17.662], [8.77, 9.429, 21.605], [7.354, 4.181, 22.088], [8.724, 7.682, 23.563], [3.47, 0.682, 23.557], [2.105, 7.679, 22.084], [5.912, 0.677, 23.607], [-0.083, 5.768, 15.225], [1.217, 7.295, 15.604], [8.776, 7.217, 15.141], [9.655, 2.322, 19.239], [4.485, 3.945, 15.093], [8.718, 0.684, 23.558], [3.49, 7.923, 16.579], [7.614, 4.242, 17.467], [10.018, 5.929, 23.191], [1.369, 9.038, 17.625], [2.105, 4.181, 22.088], [4.77, 9.427, 23.185], [6.235, 2.432, 21.8], [0.99, 9.43, 21.804], [6.252, 1.204, 18.114], [3.103, 2.897, 17.42], [5.915, 4.176, 23.617], [9.624, 2.15, 14.931], [8.764, 2.435, 21.606], [4.767, 5.928, 23.193], [2.102, 0.681, 22.086], [3.515, 2.437, 21.607], [3.184, 6.099, 19.327], [7.356, 7.679, 22.087], [2.92, 2.266, 19.348], [0.986, 5.929, 21.796], [9.419, 6.124, 17.386], [2.679, 4.206, 19.939], [1.771, 6.424, 18.006], [9.126, 8.491, 13.426], [8.722, 4.187, 23.563], [3.518, 9.427, 21.601], [0.985, 2.43, 21.796], [2.189, 9.432, 14.368], [7.149, 8.093, 19.988], [10.275, 4.107, 20.014], [1.05, 2.194, 18.562], [0.947, 9.367, 19.474], [9.794, 1.02, 17.181], [10.017, 9.429, 23.193], [0.783, 2.62, 16.568], [0.667, 7.677, 23.613], [0.661, 0.681, 23.615], [4.767, 2.43, 23.192], [7.744, 5.026, 19.359], [0.665, 4.177, 23.614], [9.761, 0.105, 19.588], [3.474, 7.68, 23.556], [9.512, 5.808, 19.544], [10.016, 2.43, 23.19], [5.29, 7.748, 17.172], [5.757, 3.162, 17.507], [5.262, 9.397, 19.878], [6.241, 9.428, 21.794], [8.764, 5.932, 21.605], [5.959, 10.29, 15.012], [2.116, 7.774, 20.078], [8.493, 9.242, 19.511], [5.842, 9.903, 10.762], [4.63, 7.629, 19.231], [2.866, 0.525, 14.452], [6.334, 0.107, 13.336], [9.892, 7.623, 11.087], [4.404, 0.512, 15.346], [8.31, 7.426, 16.81], [0.248, 7.1, 13.502], [8.876, 0.762, 15.769], [4.652, 1.065, 19.339], [9.926, 4.415, 13.89], [6.153, 8.664, 15.57], [2.112, 0.478, 20.032], [7.11, 0.131, 19.802], [7.042, 0.857, 16.087], [1.88, 7.886, 13.605], [4.936, 8.499, 12.909], [1.137, 4.439, 15.98], [4.322, 3.973, 16.815], [6.01, 4.366, 14.265], [7.291, 4.216, 15.441]]}, "run_times": ["melt and quench of 2 cells with the learned potential PET-MAD, 64 runs (168 atoms): 2,081 to 5,471 s each on 4 vCPUs (AMD EPYC, Intel Xeon).", "r²SCAN relaxation, 127 runs (168 atoms): 105 to 749 s each on 16 vCPUs (AMD EPYC, Intel Xeon).", "HSE06 single point, 4 runs (168 atoms): 431 to 1,491 s each on 16 vCPUs (AMD EPYC, Intel Xeon)."]}